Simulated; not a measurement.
{"formula": "YNi5", "space_group": "P6/mmm", "property": "relaxed structure and formation energy", "method": {"name": "r²SCAN", "program": "dft", "known_error": "On magnetic metals in our tests, it missed measured formation enthalpies by 0.08 eV per atom and volumes by 2% on average."}, "notes": ["A learned potential took the relaxation's first steps, and DFT finished it. No distortion of lower symmetry was looked for, except any that an order of spins or orbitals brings, so the crystal may be unstable against one.", "The hull is built from a list of measured and predicted phases of these elements, in the same method. Most of those were relaxed by a learned potential and then loosely by DFT, which in a few left the potential's cell as it was.", "In our tests the cohesive energies of 22 transition metals missed by 0.4 eV per atom on average, and a compound carries its elements' errors in proportion.", "The states at the Fermi level are averaged over about 0.1 eV.", "A label such as Ni1 counts that element's sites, in the structure's order.", "Our list of phases has no other structure of this formula, so none was compared.", "r²SCAN can give a metal moments that are too large, or that the real one lacks, and can choose the wrong order."], "values": {"formation_energy_eV_per_atom": -0.292, "energy_above_hull_meV_per_atom": 0, "cohesive_energy_eV_per_atom": 4.86, "band_gap_eV": 0.0, "states_at_fermi_level_per_eV_per_atom": 0.72, "unenhanced_sommerfeld_coefficient_mJ_per_K2_per_mol_of_atoms": 1.69, "density_g_per_cm3": 7.99, "volume_Å3_per_atom": 13.25, "magnetic_order": "ferromagnetic", "kind_of_order_is_decided_in_this_method": true, "net_moment_μB_per_formula_unit": 1.89, "dimensions_of_bonding": 3, "is_polar": false, "nearest_neighbours_Å": {"Ni–Ni": 2.4, "Y–Ni": 2.8}, "neighbours": {"Y": "18 Ni (6 at 2.80 and 12 at 3.11 Å)", "Ni1": "9 Ni (6 at 2.40 and 3 at 2.80 Å) and 3 Y at 2.80 Å", "Ni2": "8 Ni (4 at 2.40 and 4 at 2.42 Å) and 4 Y at 3.11 Å [icosahedron]"}, "shortest_distances_of_other_pairs_Å": {"Y–Y": 3.91}, "lowest_mixture_of_other_formulas": [{"formula": "Y5Ni19", "space_group": "R-3m", "share_of_atoms": 0.596, "formation_energy_eV_per_atom": -0.325, "structure_is_by_analogy": true}, {"formula": "Y2Ni17", "space_group": "P6_3/mmc", "share_of_atoms": 0.404, "formation_energy_eV_per_atom": -0.172, "structure_is_from": "the Materials Project"}], "energy_above_that_mixture_meV_per_atom": -29}, "measured": ["Measured at an unlisted temperature: a = 4.867 Å and c = 3.973 Å (Chuang et al., Journal of the Less-Common Metals 84, 201, 1982; COD 1537724). The relaxed volume is 2.5% smaller.", "Measurements find no magnetic order (quoted by Bajorek et al., Materials Science-Poland, 2006).", "The measured melting point is 1703 K, by thermal analysis (Beaudry, thesis, 1959).", "Measured: Sommerfeld coefficient 6.07 mJ/(K²·mol of atoms) (Haucke compound, polycrystal, low-temperature calorimetry).", "Measured: band gap 0 eV (Haucke compound, a metal, no gap).", "Measured: density 7.76 g/cm³ (CaCu5 type, X-ray density from lattice constants).", "Measured: formation enthalpy -204.6 kJ/mol (298 K, experimental value quoted from Pasturel et al.).", "Measured: formation enthalpy -204 kJ/mol, or -0.353 eV/atom (298 K, aluminium solution calorimetry).", "Measured: volume 13.65 Å³/atom (diffraction).", "Measured: volume 13.58 Å³/atom (diffraction)."], "structure": {"cell": {"a": 4.842, "c": 3.914}, "sites": [["Y", "1a", 0, 0, 0], ["Ni", "2c", "1/3", "2/3", 0], ["Ni", "3g", 0.5, 0, 0.5]], "relaxed_in": "r²SCAN", "before_relaxation": {"source": "a measured one from the Crystallography Open Database", "space_group": "P6/mmm", "cell": {"a": 4.867, "c": 3.973}, "sites": [["Y", "1a", 0, 0, 0], ["Ni", "2c", "1/3", "2/3", 0], ["Ni", "3g", 0.5, 0, 0.5]]}}, "notes_on_the_results": {"notes": ["The formation energy is relative to hcp Y (ferromagnetic in r²SCAN, unlike the real metal; the moments lower it by about 40 meV per atom) and ferromagnetic fcc Ni.", "The relaxed crystal is itself among the listed phases, one from the Materials Project, and the Materials Project or the COD lists a sample in its space group."]}, "run_times": {"relaxation_and_ground_state": ["r²SCAN single point, 11 runs: from 7 s (6 atoms, 150 k-points, spin-polarised) to 1.8 min (6 atoms, 640 k-points, spin-polarised, light settings) on 4 vCPUs, summing to 7.5 min.", "r²SCAN single point, 4 runs (12 atoms, spin-polarised): from 23 s (320 k-points, light settings) to 3.8 min (384 k-points, light settings) on 16 vCPUs (AMD EPYC), summing to 5.4 min.", "r²SCAN relaxation (6 atoms, 640 k-points, spin-polarised, 4 steps): 13 s on 16 vCPUs (AMD EPYC).", "r²SCAN single point with band energies (6 atoms, 1,300 k-points, bands at 234 k-points, spin-polarised): 11 s on 16 vCPUs (AMD EPYC).", "Together these used 2.0 vCPU-hours."]}}